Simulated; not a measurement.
{"formula": "NiCO3", "space_group": "R-3c", "property": "quasiparticle band gap", "method": {"name": "G₀W₀ from r²SCAN, without phonons or spin–orbit coupling, but for the values that name the coupling", "program": "VASP 6.6.1", "known_error": "In our tests on 16 magnetic insulators of 3d metals, G₀W₀ from r²SCAN missed the measured gap, mostly an optical one, by 0.35 eV on average and by 1.1 at worst, and was usually too narrow."}, "notes": ["The d orbitals of Ni are filled as in the ground state, but neither r²SCAN nor G₀W₀ has a U.", "Excitations within a partly filled d shell can absorb light far below this gap.", "VASP gives the quasiparticle levels, in the ground state's magnetic order, and our own scripts extrapolate them in k-points and basis and interpolate them between k-points.", "Coordinates of k are in the reciprocal axes of the conventional cell.", "The remaining notes are on the crystal's structure and ground state.", "r²SCAN+U can choose the wrong magnetic order, or give one to a crystal that really has none."], "caution": "Some of these results are doubtful; see the notes after them.", "structure": {"cell": {"a": 4.607, "c": 14.694}, "sites": [["Ni", "6b", 0, 0, 0], ["C", "6a", 0, 0, 0.25], ["O", "18e", 0.2787, 0, 0.25]], "relaxed_in": "r²SCAN+U (U = 2.4 eV on Ni)", "starting_structure": "a measured one from the Crystallography Open Database"}, "values": {"band_gap_eV": 5.42, "gap_type": "direct, or nearly so", "valence_top_at": "zone-boundary point k = (0, 0.5, 1)", "conduction_bottom_at": "zone-boundary point k = (0, 0.5, 1)", "least_direct_gap_eV": 5.42, "numerical_error_eV": 0.09, "band_gap_with_spin_orbit_eV": 5.39, "band_gap_in_r²SCAN_eV": 3.05, "quasiparticle_weight_at_valence_top": 0.71, "quasiparticle_weight_at_conduction_bottom": 0.69}, "ground_state": {"method": "r²SCAN+U", "program": "our DFT code", "energy_above_hull_meV_per_atom": 0, "band_gap_eV": 4.06, "magnetic_order": "antiferromagnetic"}, "notes_on_the_results": {"notes": ["Other k-points, in another valley or along a flat band, lie so near an edge in energy that whether the gap is direct is too close to tell.", "By their charge within the atoms' spheres, the states at the top are 62% Ni d and 30% O p, and those at the bottom 73% Ni d and 13% O p. In these runs r²SCAN's own gap is 3.05 eV, and these two states lie 3.10 eV apart in it. The electrons' permittivity ε∞, in the RPA on r²SCAN's orbitals, is 3.5 on the finest mesh. The quasiparticles' weights Z are 0.71 at the top and 0.69 at the bottom.", "Convergence: meshes of 8 and 16 k-points, with the screening and the empty bands cut off at 100 eV, put the two edge states 5.72 eV apart. Extrapolating the mesh changes that by 0.00 eV, and extrapolating the basis by −0.31 eV. These steps are numerical, and only their sum is G₀W₀'s gap. The basis's effect was found on a coarse mesh, with cutoffs of up to 400 eV, and carried to these states by a fit on their orbitals. The gap's numerical error is about ±0.09 eV, mostly from the basis.", "With spin–orbit coupling and the spins along c, the gap is 5.39 eV. The shifts are those of like states in self-consistent r²SCAN+U, at the edges' k-points and others near them in energy. That run has a U of 4 eV, starts from the collinear filling of the d orbitals, and tries no other.", "The remaining notes are on the crystal's structure and ground state.", "In rougher runs, whose k-points may differ, another magnetic order lies only 1.8 meV per Ni above the one that is given, and has a gap in r²SCAN+U that is about 0.4 eV narrower."]}, "run_times": {"this_property": ["Our DFT code, r²SCAN+U single point with band energies (10 atoms, 448 k-points, bands at 2 k-points, spin-polarised): 11 s on 4 vCPUs (AMD EPYC)."]}}